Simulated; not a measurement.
{"formula": "Th3PuN6", "space_group": "P-1", "property": "electric field gradients and quadrupole couplings", "method": {"name": "r²SCAN", "program": "dft", "known_error": "In our tests on 74 crystals, none a known magnet or with a U, 83 quadrupole couplings lay typically 10% from the measured ones, but small ones can be far off, and in four salts with nearly degenerate d orbitals Fe's Mössbauer splittings were mostly 1.6 to 3 times too large."}, "notes": ["The gradients are for atoms at rest. Vzz is the tensor's principal value of largest size. A coupling is the size of eQVzz/h, for the isotope's tabulated quadrupole moment Q (Stone, IAEA, INDC(NDS)-0833, 2021). A site's number counts its element's sites in the structure's order.", "Spin–orbit coupling is left out, which can move the gradients at and beside Th and Pu. In our tests it moved some heavy elements' by next to nothing, and Bi's in Bi₂Se₃ by over half.", "We haven't compared a gradient at Th1, Th2 and Th3 with measurement, so the known error doesn't cover it.", "The gradients are those of the magnetic state, whose order, uneven filling of the orbitals or slight distortion can give a site a gradient or an asymmetry that the structure's symmetry forbids. Where it makes a site's atoms differ, the largest is given. An NQR line leaves out the hyperfine field of that order, which would split it.", "The remaining notes are on the crystal's structure and ground state.", "A partly filled 5f shell has several states in r²SCAN, and a calculation can end in one that is up to 0.1 eV per atom above the lowest, with another gap and another ranking of the magnetic orders. An order of the 5f electrons can distort a crystal far more here than it really does: in our tests it strained a cubic one by 3.5%.", "r²SCAN puts the filled 5f levels of plutonium too high and the empty ones too low, so the real gap may be much wider than r²SCAN's.", "With spin–orbit coupling a gap in r²SCAN is usually too narrow, so it needn't be nearer the real one than the gap without.", "r²SCAN can choose the wrong magnetic order, or give one to a crystal that really has none."], "caution": "Some of these results are doubtful; see the notes after them.", "values": {"sites": {"Th1": {"Vzz_1e21_V_per_m2": -31.7, "asymmetry": 0.41, "isotope": "229Th", "quadrupole_coupling_size_MHz": 2386, "highest_NQR_line_MHz": 694}, "Th2": {"Vzz_1e21_V_per_m2": -41.8, "asymmetry": 0.16, "isotope": "229Th", "quadrupole_coupling_size_MHz": 3140, "highest_NQR_line_MHz": 937}, "Th3": {"Vzz_1e21_V_per_m2": -29.3, "asymmetry": 0.32, "isotope": "229Th", "quadrupole_coupling_size_MHz": 2205, "highest_NQR_line_MHz": 649}, "Pu1": {"Vzz_1e21_V_per_m2": null}, "Pu2": {"Vzz_1e21_V_per_m2": null}, "N1": {"Vzz_1e21_V_per_m2": 1.12, "asymmetry": 0.79, "Vzz_axis": "at 39° to its shortest bond (to Pu)", "isotope": "14N", "quadrupole_coupling_size_MHz": 0.555, "highest_NQR_line_MHz": 0.526}, "N2": {"Vzz_1e21_V_per_m2": 1.07, "asymmetry": 0.69, "Vzz_axis": "at 45° to its shortest bond (to Pu)", "isotope": "14N", "quadrupole_coupling_size_MHz": 0.531, "highest_NQR_line_MHz": 0.49}, "N3": {"Vzz_1e21_V_per_m2": 1.04, "asymmetry": 0.59, "isotope": "14N", "quadrupole_coupling_size_MHz": 0.514, "highest_NQR_line_MHz": 0.461}, "N4": {"Vzz_1e21_V_per_m2": 0.75, "asymmetry": 0.38, "Vzz_axis": "at 33° to its shortest bond (to Pu)", "isotope": "14N", "quadrupole_coupling_size_MHz": 0.372, "highest_NQR_line_MHz": 0.315}, "N5": {"Vzz_1e21_V_per_m2": 1.08, "asymmetry": 0.6, "Vzz_axis": "at 20° to its shortest bond (to Pu)", "isotope": "14N", "quadrupole_coupling_size_MHz": 0.536, "highest_NQR_line_MHz": 0.483}, "N6": {"Vzz_1e21_V_per_m2": -1.24, "asymmetry": 0.91, "Vzz_axis": "at 66° to its shortest bond (to Pu)", "isotope": "14N", "quadrupole_coupling_size_MHz": 0.611, "highest_NQR_line_MHz": 0.597}}}, "structure": {"cell": {"a": 6.928, "b": 7.005, "c": 7.053, "alpha": 91.99, "beta": 91.51, "gamma": 92.37}, "sites": [["Th", "2i", 0.0562, 0.7552, 0.5634], ["Th", "2i", 0.2481, 0.4415, 0.946], ["Th", "2i", 0.438, 0.9417, 0.2501], ["Pu", "1a", 0, 0, 0], ["Pu", "1h", 0.5, 0.5, 0.5], ["N", "2i", 0.0328, 0.6971, 0.8998], ["N", "2i", 0.0919, 0.9646, 0.302], ["N", "2i", 0.2136, 0.4436, 0.5753], ["N", "2i", 0.2899, 0.0874, 0.9667], ["N", "2i", 0.4143, 0.802, 0.5574], ["N", "2i", 0.4419, 0.5895, 0.1943]], "relaxed_in": "r²SCAN", "starting_structure": "a calculated one from the Alexandria database"}, "ground_state": {"method": "r²SCAN", "program": "dft", "energy_above_hull_meV_per_atom": 11, "magnetic_order": "antiferromagnetic", "kind_of_order_is_decided_in_this_method": false}, "notes_on_the_results": {"notes": ["In 10²¹ V/m², Vzz comes out as −43.8 (asymmetry 0.13) at Pu1 and +47.5 (asymmetry 0.62) at Pu2. That isn't given as a value, since the f shell may be partly filled, and this calculation can't be relied on for which of its orbitals are filled.", "By Löwdin's projections, N1's p orbital along the axis of Vzz holds 1.34 electrons, and the two across it 1.35 each on average; N5's p orbital along the axis of Vzz holds 1.31 electrons, and the two across it 1.36 each on average; N6's p orbital along the axis of Vzz holds 1.37 electrons, and the two across it 1.34 each on average. These counts move charge from anions to cations, so they compare only between sites with like neighbours, and to about 0.03 electron. In our tests an imbalance of under 0.2 electron followed the gradient poorly.", "Where the asymmetry is near 1, Vzz's sign and axis say little.", "The remaining notes are on the crystal's structure and ground state.", "The crystal's relaxation began in space group R-3 with 20 atoms in the primitive cell, and didn't keep that symmetry.", "The ground state's moments on plutonium are the spins alone, without the orbital moments that spin–orbit coupling brings. The real moments on plutonium, and their order, may be quite different, or they may vanish.", "The magnetic order is undecided, since the lowest states are too close to rank with confidence.", "The ground state's band edges weren't searched for again with spin–orbit coupling, so its gap with that may be too wide."]}, "run_times": {"this_property": ["r²SCAN single point with electric field gradients (40 atoms, 64 k-points, spin-polarised): 6.8 min on 16 vCPUs (Intel Xeon).", "r²SCAN single point (40 atoms, 64 k-points, spin-polarised): 6.9 min on 16 vCPUs (Intel Xeon).", "Together these used 3.7 vCPU-hours."]}}